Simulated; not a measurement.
{"formula": "RbLiZn2O3", "space_group": "P4_2/mnm", "property": "band gap", "method": {"name": "HSE06, without phonons or spin–orbit coupling, but for the values that name the coupling", "program": "dft", "known_error": "In our tests on 31 oxides and halides of Zn, Cd, Ga, In, Ge, Sn or Sb, HSE06's gap was nearly always narrower than the measured one, by 0.55 eV on average."}, "structure": {"cell": {"a": 10.308, "c": 3.419}, "sites": [["Rb", "4f", 0.1095, 0.1095, 0], ["Li", "4g", 0.2015, 0.7985, 0], ["Zn", "8i", 0.1718, 0.4271, 0], ["O", "4f", 0.3583, 0.3583, 0], ["O", "8i", 0.1545, 0.6143, 0]], "relaxed_in": "r²SCAN", "starting_structure": "a measured one from the Crystallography Open Database"}, "values": {"band_gap_eV": 3.65, "gap_type": "direct", "valence_top_at": "Γ", "conduction_bottom_at": "Γ", "least_direct_gap_eV": 3.65, "band_gap_with_spin_orbit_eV": 3.65}, "ground_state": {"method": "r²SCAN", "program": "dft", "energy_above_hull_meV_per_atom": 0, "band_gap_eV": 2.53, "magnetic_order": "none"}, "notes_on_the_results": {"notes": ["Spin–orbit coupling doesn't change the gap in r²SCAN on this structure, and so is taken not to change HSE06's."]}, "run_times": {"this_property": ["HSE06 single point (28 atoms, 32 k-points): 40 s on 16 vCPUs (AMD EPYC).", "r²SCAN+SOC single point with band energies (28 atoms, 32 k-points, with a search for the band edges over many further k-points): 26 s on 16 vCPUs (AMD EPYC).", "Together these used 18 vCPU-minutes.", "Of these, the runs added for a study of the band edges with spin–orbit coupling (methods run: r²SCAN+SOC) used 6.9 vCPU-minutes.", "A calculation may also rest on runs that weren't added for it."]}}